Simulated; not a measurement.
{"formula": "CuGa2AsTe2", "space_group": "I-4m2", "property": "point defect", "of": {"defect": "F on Te's site"}, "method": {"name": "r²SCAN+rVV10 supercell at one k-point, searched from several starting structures in PBEsol, corrected for its size, and set against HSE06's band edges", "program": "VASP 6.6.1, with our DFT code for the band edges and the permittivity, and pydefect 0.10.1 for the correction", "known_error": "Twenty donors' levels were 0.15 eV from measured ones on average, but the seven deeper than 0.1 eV were 0.4 off and the worst 1.4; formation energies were 0.5 eV off for Schottky and Frenkel pairs, nearly all in halides, and a like calculation of neutral oxygen vacancies was 0.8 eV off."}, "notes": ["F₂ is taken as no richer than at 1000 K and 1 bar, and all else is at 0 K.", "The remaining notes are on the crystal's structure and ground state.", "The ground state's two gaps alone don't show whether spin–orbit coupling has inverted the bands.", "r²SCAN+rVV10 puts Cu's and Ag's filled d levels too high, so such a compound's gap is typically 0.6 to 1.1 eV too narrow, and can close.", "With spin–orbit coupling a gap in r²SCAN+rVV10 is usually too narrow, unless the bands are inverted, so it needn't be nearer the real one than the gap without."], "caution": "Some of these results are doubtful; see the notes after them.", "values": {"host_band_gap_eV": 0.94, "stable_charges": [1, -1], "transition_levels": [{"charges": "+1/-1", "above_valence_band_eV": 0.49, "below_conduction_band_eV": 0.45}], "formation_energy_with_fermi_level_at_valence_band_top_eV": {"+1": 1.77, "0": 2.51, "-1": 2.76, "-2": 4.09, "-3": 5.08}, "formation_energy_with_fermi_level_in_mid_gap_eV": 2.25, "growth_for_these_energies": {"favours_the_defect": "most", "chemical_potentials_from_elements_at_0_K_eV": {"F": -3.79, "Te": -0.43}, "in_equilibrium_with": ["the phases into which the crystal would decompose, in its place", "solid CuGaTe₂ from the Materials Project", "solid Cu₃Ga from the Materials Project", "solid GaF₃ from the Materials Project"]}}, "structure": {"cell": {"a": 4.141, "c": 17.755}, "sites": [["Cu", "2a", 0, 0, 0], ["Ga", "4e", 0, 0, 0.3266], ["As", "2c", 0, 0.5, 0.25], ["Te", "4f", 0, 0.5, 0.582]], "relaxed_in": "r²SCAN+rVV10", "starting_structure": "a calculated one, made by putting other elements into a structure from the Materials Project or the Crystallography Open Database and relaxing it with the learned potential PET-OMat"}, "ground_state": {"method": "r²SCAN+rVV10", "program": "our DFT code", "energy_above_hull_meV_per_atom": 17, "magnetic_order": "none"}, "notes_on_the_results": {"notes": ["Charges from +1 to −3 were calculated, in a supercell of 54 atoms whose images lie 12.4 Å apart. There, at one mean-value k-point, away from Γ, VASP relaxed 16 defect structures with PBEsol, and then, with r²SCAN+rVV10, the best at each charge that the defect held. A relaxation stops, often at its first step in the second functional, once it is predicted to gain under 4 meV more in the first or 8 meV in the second, and that gain is counted. One that runs out of steps may have up to 50 meV left. The size correction (after Kumagai and Oba) uses a static permittivity of 12.3 to 12.5 by axis, from our DFT code's perturbation theory with r²SCAN. That functional gives this crystal a direct gap of only 0.42 eV, so the permittivity is a rough one, from a coarse k-mesh that avoids the points of high symmetry.", "Aligned by the mean electrostatic potential, HSE06's valence-band top lies 0.36 eV below r²SCAN+rVV10's, and its conduction-band bottom 0.19 eV above r²SCAN+rVV10's, whose gap is 0.40 eV with the supercell's settings. These values leave out spin–orbit coupling, which narrows the ground state's gap by 0.15 eV. Unless it is said below, a deep level stays put while those edges move, so its depth changes by that edge's shift.", "The level (+1/−1) takes more than one electron at once (negative U), and there the charge 0 lies 0.25 eV higher.", "At a charge of +1, it has 2 Ga at 2.00 to 2.03 Å, where Te had 2 Cu at 2.53 Å and 2 Ga at 2.63 Å (of which 2 Cu are now 3.83 Å away), and lies 1.1 Å off the site. At a charge of −1, it has 1 Ga at 1.86 Å, where Te had 2 Cu at 2.53 Å and 2 Ga at 2.63 Å (of which 2 Cu are now 2.73 to 2.92 Å away and 1 Ga is now 3.44 Å away), and lies 1.1 Å off the site, and one Ga atom has moved 1.2 Å towards the defect's site.", "At a charge of −3 it or the atoms near it can rearrange, but the best such structure that was found misses being stable by 0.44 eV where it comes nearest: it has 2 Cu at 2.08 to 2.12 Å and 1 Ga at 2.37 Å, where Te had 2 Cu at 2.53 Å and 2 Ga at 2.63 Å (of which 1 Ga is now 2.97 Å away), and lies 1.3 Å off the site, and one Ga atom has moved 1.1 Å towards the defect's site.", "These energies put the crystal 17 meV per atom above its competing phases of other formulas, which is within the functional's error, so it is taken as level with them, which narrows the chemical potentials' range or fixes them.", "The following capture's numbers are only for information, and aren't settled, since its level may in truth be shallow. At a charge of 0 the defect can capture an electron from the conduction-band bottom, which frees 0.70 eV. The atoms then rearrange, by 14.1 amu^½ Å in mass-weighted distance, and give 0.93 eV to phonons, which is more than that, so it gives off no light. An atom moves by 1.5 Å or more, so that distance is too long if a like site lies nearer. By the forces that set off that motion, the phonons' mean energy is 7 meV, and so the Huang–Rhys factor is 129. The two states' parabolas cross 0.02 eV up, which is the classical barrier to capture without light. Any error in HSE06's gap passes into these energies. This capture is at the level (0/−1), 0.24 eV above the valence-band top and 0.70 eV below the conduction-band bottom. That isn't among the levels above, since the state at a charge of 0 misses being stable by 0.25 eV where it comes nearest. In that state, with one unpaired electron and 48% of the atoms' spin on three Ga, it has 2 Ga at 2.01 Å, where Te had 2 Cu at 2.53 Å and 2 Ga at 2.63 Å (of which 2 Cu are now 3.57 to 3.68 Å away), and lies 1.0 Å off the site.", "Not every starting structure settled in the search for a distortion that traps an electron at a charge of +1, so a lower state at a charge of 0 may have been missed.", "The size correction reaches 1.6 eV, so the energy at a charge of −3 is less sure. Only the nearest neighbours are listed, so longer bonds may be left out."]}, "run_times": {"this_property": ["Our DFT code, r²SCAN single point, 2 runs (6 atoms): 8 s (64 k-points) and 9 s (243 k-points) on 4 vCPUs (AMD EPYC).", "Our DFT code, r²SCAN single point with band energies, 3 runs (6 atoms): from 9 s (147 k-points, bands at 4 k-points) to 16 s (144 k-points, bands at 87 k-points) on 4 vCPUs (AMD EPYC), summing to 38 s.", "Our DFT code, HSE06 single point with band energies (6 atoms, 147 k-points, bands at 4 k-points): 87 s on 16 vCPUs (AMD EPYC).", "Our DFT code, HSE06 single point (6 atoms, 147 k-points): 37 s on 16 vCPUs (AMD EPYC).", "Our DFT code, r²SCAN DFPT permittivity and Born charges with their ground state (6 atoms, 64 k-points): 4.2 min on 4 vCPUs (AMD EPYC).", "Our DFT code, r²SCAN DFPT Γ-point phonons with their ground state (6 atoms, 64 k-points): 18 min on 4 vCPUs (AMD EPYC).", "pydefect, finite-size charge corrections, 19 runs: 2 to 3 s each on 4 vCPUs (AMD EPYC), summing to 40 s.", "Its runs, timed or not, include those on the perfect crystal, and any on an element, but not those behind its hull of competing phases."]}}